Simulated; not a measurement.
{"formula": "KLiPbF6", "space_group": "P-31c", "property": "Bader charges", "method": {"name": "r²SCAN, with Bader's analysis of the density", "program": "our DFT code", "known_error": "In our tests on over 100 crystals, our DFT code's and VASP's mean charges of an element differed by 0.01 e in the median, and by about 0.3 e at most, in perchlorates, where our DFT code's match a calculation with all the electrons."}, "notes": ["A Bader charge is not an oxidation state: in a salt it's usually smaller, and in an alloy it also counts how the atoms share the space.", "Our own script averages the atoms' charges, and gives any maximum of the density on a bond between two like atoms of a non-metal or metalloid to those atoms.", "The values leave out spin–orbit coupling.", "The remaining notes are on the crystal's structure and ground state.", "The gap of a halide in r²SCAN is typically 25 to 35% too narrow, by our tests."], "values": {"mean_charges_e": {"K": 0.92, "Li": 0.92, "Pb": 2.49, "F": -0.72}, "mean_basin_volumes_Å3": {"K": 20.7, "Li": 3.0, "Pb": 13.2, "F": 17.1}}, "structure": {"cell": {"a": 5.433, "c": 11.491}, "sites": [["K", "2b", 0, 0, 0], ["Li", "2c", "1/3", "2/3", 0.25], ["Pb", "2d", "2/3", "1/3", 0.25], ["F", "12i", 0.0048, 0.3747, 0.1508]], "relaxed_in": "r²SCAN", "starting_structure": "a calculated one from the Alexandria database"}, "ground_state": {"method": "r²SCAN", "program": "our DFT code", "energy_above_hull_meV_per_atom": 16, "magnetic_order": "none"}, "notes_on_the_results": {"notes": ["The basins leave out 5% of the cell, where the density is under 0.001 electrons per bohr³."]}, "run_times": {"this_property": ["Our DFT code, r²SCAN single point with Bader charges (18 atoms, 196 k-points): 20 s on 4 vCPUs (Intel Xeon)."]}}